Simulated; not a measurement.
{"material": "amorphous SiO₂/largely crystalline HfO₂ with an oxide layer of 75% Sr and 25% Ca", "family": "dipole layers between amorphous silica and largely crystalline hafnia", "design": {"dopant": "Sr", "codopant": "Ca", "share": 25}, "added_cations_1e14_per_cm2": {"Ca": 1.81, "Sr": 5.44}, "method": "Learned potentials made this structure. NEP89 quenched the two films, and PET-MAD relaxed them, and then, with every mass set to 25 u, melted the middle of the stack at 5000 K, held it at 3200 K for 4.5 ps, cooled it to 1400 K in 9 ps and then to 100 K, and relaxed it. r²SCAN at 500 eV (PAW, Γ point, dipole correction) then relaxed it for up to 12 steps, towards 0.12 eV/Å. Atoms tagged 0 stayed where the potentials put them, and those tagged 2 moved as one body. The undoped stacks' and crystalline oxides' values were calculated beforehand in the DFT code, with the same PAW files. A threshold shift is the vacuum step of a blank, which is the same stack with a layer of HfO₂, less this stack's.", "check_against_measurements": "This method missed its check: for six elements, differences between mean shifts were 0.32 V off, where 0.25 was allowed and predicting no change gives 0.44. That supports a large change's direction, and not its size. The other quantities are unchecked. No measured shift was compared for Ca. Measured with Sr alone, in other stacks: the most negative of five caps of unknown dose (Kirsch et al., Applied Physics Letters, 2008), whose shifts were 0.25 to 0.6 V in size (Sivasubramani et al., VLSI Symposium 2007).", "limits": "There is no silicon channel, gate metal or fixed charge, and the layer was put at the interface by hand. The potentials have no explicit long-range electrostatics. PET-MAD's energies favour large dipoles more than r²SCAN's do, so it probably exaggerates differences between layers. The slab's free faces can set its gap. The melt's height is fixed by an assumed volume for each oxide, which the added thickness mostly repeats.", "note": "This is one small glass. Its step scatters from glass to glass by 0.6 to 1.2 V, depending on the layer, so only the mean of many is a prediction. A state's shares are as the DFT code divides it among the atoms, and another division would give other shares.", "zero_of_the_shifts": "The blank only adds HfO₂ to HfO₂, which should shift nothing, yet its vacuum step lies 0.26 ± 0.05 V from that of the stack with no layer, for an unknown cause. So the zero of these shifts is unsure by about that much, and those from the blank were mostly more negative than the measured ones.", "threshold_shift_of_all_cells_V": {"mean": -1.085, "standard_error": 0.088, "cells": 127, "mean_from_the_stack_with_no_layer": -0.816}, "r2SCAN": {"vacuum_step_hafnia_less_silica_eV": -0.579, "slab_gap_eV": 3.976, "highest_filled_state_shares": {"Si": 0.0, "O": 0.96, "Hf": 0.04, "Sr": 0.0, "Ca": 0.0}, "lowest_empty_state_shares": {"Si": 0.03, "O": 0.53, "Hf": 0.06, "Sr": 0.31, "Ca": 0.07}, "threshold_shift_V": -0.894, "largest_force_left_eV_per_angstrom": 0.108, "dopants": {"Ca": {"effective_coordination_number": 4.27, "oxygen_bond_angstrom": 2.267, "share_of_its_oxygens_on_Si": 0.78, "share_of_its_oxygens_on_Hf": 0.33}, "Sr": {"effective_coordination_number": 5.51, "oxygen_bond_angstrom": 2.566, "share_of_its_oxygens_on_Si": 0.33, "share_of_its_oxygens_on_Hf": 0.7}}, "Si_O_Si_bridges": 43, "oxygens_on_one_Si": 10, "O_O_bonds": 0}, "structure_from_the_learned_potentials": {"cell_angstrom": [10.5, 10.5, 29.0], "elements": "Si Si O O O O O Si O O Si O O O Si O O O Si O O Si Si O O O O Si O O O O Si O Si O Si O Si O O O O O Si O Si Si Si O O Si Si O O O O O O Si O O O O O Si O Si Si O Si O O O O Hf O Hf Hf Hf O O O O O O Hf Hf Hf O O O Hf Hf Hf O O O O O Hf O O O O Hf Hf O O Hf O Hf O O O Hf Hf O O O Hf Hf O O Hf O Hf Hf O Hf O Hf O O O O O O O O O O O O Sr O Sr Sr O Ca Ca O Sr O O Sr Sr O O O", "tags": "0001110101000000110010010001101100011110110111111000000001011011000101102221221221121121121221121121222211112222121212121211112221221111111122221111111111111111", "positions_angstrom": [[7.484, 8.54, 6.195], [7.099, 0.85, 6.184], [1.597, 6.34, 5.853], [6.281, 1.73, 11.848], [7.635, 6.357, 12.464], [8.517, 0.408, 11.365], [4.735, 9.194, 8.862], [2.688, 7.175, 11.027], [6.748, 2.186, 5.317], [5.666, 7.628, 14.541], [2.865, 2.581, 6.32], [6.34, 3.605, 7.428], [8.898, 7.745, 6.242], [1.711, 3.65, 5.883], [1.023, 4.974, 6.494], [5.766, 0.5, 7.083], [4.963, 4.105, 11.837], [8.592, 8.302, 10.951], [5.43, 6.338, 5.959], [4.28, 2.982, 5.68], [1.426, 4.16, 12.992], [6.027, 9.98, 8.334], [9.657, 0.68, 8.014], [10.051, 2.861, 11.492], [5.428, 6.012, 7.574], [2.886, 7.628, 7.81], [1.308, 4.886, 8.096], [4.749, 5.023, 10.464], [1.391, 6.314, 10.404], [9.919, 5.189, 6.302], [6.65, 0.322, 9.569], [3.735, 1.997, 12.839], [6.574, 5.019, 8.21], [10.076, 2.051, 8.808], [5.82, 3.424, 5.887], [1.887, 2.661, 10.63], [7.314, 1.286, 10.679], [7.941, 2.659, 10.042], [5.884, 9.149, 14.029], [6.456, 7.503, 5.529], [4.323, 2.021, 10.223], [9.842, 4.665, 9.69], [7.07, 8.876, 7.743], [6.655, 8.961, 12.61], [7.945, 7.916, 12.427], [6.216, 5.005, 9.78], [1.063, 2.824, 12.157], [4.799, 2.399, 11.762], [9.441, 9.667, 10.678], [3.097, 2.569, 7.919], [2.08, 8.963, 5.724], [1.762, 10.338, 6.554], [2.645, 7.499, 6.205], [8.332, 1.097, 7.204], [2.472, 10.2, 7.998], [7.482, 9.965, 5.383], [10.321, 6.966, 8.253], [2.68, 8.621, 10.23], [4.007, 6.961, 5.516], [0.472, 5.743, 9.178], [4.475, 9.968, 13.971], [2.395, 1.121, 5.799], [9.516, 9.988, 9.094], [3.586, 4.405, 9.565], [0.201, 0.15, 6.883], [9.241, 6.435, 7.132], [7.943, 5.784, 7.823], [9.528, 3.07, 9.979], [3.154, 8.936, 8.732], [0.27, 9.663, 11.545], [3.093, 2.857, 9.527], [5.884, 4.93, 5.231], [5.547, 4.198, 21.753], [5.55, 7.699, 21.746], [8.075, 0.705, 21.947], [2.276, 7.901, 16.322], [8.072, 7.703, 21.944], [4.291, 0.698, 23.33], [7.861, 0.526, 16.657], [9.54, 4.201, 23.342], [2.821, 7.695, 21.937], [1.502, 3.675, 17.69], [7.002, 7.888, 17.101], [0.3, 0.711, 21.748], [9.685, 5.458, 19.384], [5.93, 0.796, 17.484], [4.292, 4.196, 23.335], [4.612, 0.425, 15.832], [5.226, 6.982, 16.477], [5.581, 2.45, 23.71], [4.457, 3.304, 17.901], [0.296, 4.199, 21.759], [9.541, 7.702, 23.331], [0.204, 7.51, 19.579], [8.105, 4.18, 19.593], [3.141, 2.444, 23.764], [1.87, 2.566, 20.11], [3.296, 6.288, 16.015], [0.332, 9.453, 23.693], [8.906, 7.946, 18.968], [1.709, 9.449, 22.226], [0.298, 7.697, 21.748], [2.825, 0.702, 21.939], [3.142, 9.446, 23.751], [0.933, 7.601, 17.731], [5.849, 0.775, 19.56], [6.117, 3.395, 16.687], [6.842, 2.485, 20.088], [8.391, 5.957, 23.763], [9.544, 0.702, 23.333], [5.551, 0.709, 21.751], [1.705, 2.449, 22.238], [6.6, 9.462, 20.018], [5.58, 9.45, 23.697], [7.984, 2.402, 16.295], [6.957, 5.951, 22.235], [0.738, 4.165, 19.462], [8.072, 4.202, 21.956], [7.262, 4.474, 17.917], [3.142, 5.951, 23.761], [6.912, 7.668, 19.111], [6.959, 9.453, 22.234], [9.668, 2.778, 19.552], [1.703, 5.901, 20.08], [10.312, 0.695, 19.544], [7.001, 5.88, 20.16], [4.289, 7.696, 23.325], [1.704, 5.946, 22.238], [8.393, 9.452, 23.762], [2.787, 2.035, 18.258], [0.331, 5.953, 23.709], [6.957, 2.452, 22.24], [4.026, 8.939, 16.51], [0.986, 1.554, 13.204], [5.076, 6.888, 18.465], [2.894, 1.397, 16.239], [9.506, 0.028, 15.672], [8.675, 0.326, 18.48], [0.803, 9.425, 20.032], [1.01, 0.955, 18.061], [8.393, 2.451, 23.769], [5.58, 5.95, 23.702], [0.333, 2.448, 23.712], [2.821, 4.198, 21.953], [9.345, 8.08, 16.276], [4.182, 6.48, 10.878], [0.274, 2.053, 16.063], [0.354, 6.61, 13.062], [6.644, 10.076, 15.165], [9.709, 10.469, 13.444], [5.894, 5.695, 13.431], [5.268, 2.241, 15.251], [3.246, 3.544, 14.739], [3.949, 0.82, 19.306], [0.992, 8.108, 14.927], [2.552, 10.206, 12.404], [4.354, 5.037, 19.716], [5.73, 5.078, 15.641], [8.992, 8.269, 13.617], [2.454, 7.533, 12.533]]}, "structure_after_r2SCAN": {"cell_angstrom": [10.5, 10.5, 29.0], "elements": "Si Si O O O O O Si O O Si O O O Si O O O Si O O Si Si O O O O Si O O O O Si O Si O Si O Si O O O O O Si O Si Si Si O O Si Si O O O O O O Si O O O O O Si O Si Si O Si O O O O Hf O Hf Hf Hf O O O O O O Hf Hf Hf O O O Hf Hf Hf O O O O O Hf O O O O Hf Hf O O Hf O Hf O O O Hf Hf O O O Hf Hf O O Hf O Hf Hf O Hf O Hf O O O O O O O O O O O O Sr O Sr Sr O Ca Ca O Sr O O Sr Sr O O O", "tags": "0001110101000000110010010001101100011110110111111000000001011011000101102221221221121121121221121121222211112222121212121211112221221111111122221111111111111111", "positions_angstrom": [[7.484, 8.54, 6.195], [7.099, 0.85, 6.184], [1.597, 6.34, 5.853], [6.264, 1.656, 11.855], [7.731, 6.137, 12.247], [8.517, 0.305, 11.351], [4.735, 9.194, 8.862], [2.688, 7.13, 11.006], [6.748, 2.186, 5.317], [5.647, 7.334, 14.313], [2.865, 2.581, 6.32], [6.34, 3.605, 7.428], [8.898, 7.745, 6.242], [1.711, 3.65, 5.883], [1.023, 4.974, 6.494], [5.766, 0.5, 7.083], [4.951, 4.015, 11.812], [8.6, 8.193, 10.796], [5.43, 6.338, 5.959], [4.28, 2.982, 5.68], [1.425, 4.031, 12.996], [6.027, 9.98, 8.334], [9.657, 0.68, 8.014], [10.049, 2.847, 11.488], [5.428, 6.012, 7.574], [2.886, 7.628, 7.81], [1.308, 4.886, 8.096], [4.727, 4.967, 10.463], [1.38, 6.272, 10.395], [9.919, 5.189, 6.302], [6.651, 0.302, 9.567], [3.662, 1.902, 12.773], [6.574, 5.019, 8.21], [10.076, 2.051, 8.808], [5.82, 3.424, 5.887], [1.868, 2.549, 10.606], [7.323, 1.224, 10.703], [7.937, 2.608, 10.075], [5.862, 8.871, 13.827], [6.456, 7.503, 5.529], [4.326, 1.959, 10.189], [9.82, 4.643, 9.67], [7.07, 8.876, 7.743], [6.638, 8.713, 12.411], [7.954, 7.711, 12.24], [6.19, 4.962, 9.769], [1.06, 2.712, 12.138], [4.771, 2.304, 11.746], [9.424, 9.579, 10.602], [3.097, 2.569, 7.919], [2.08, 8.963, 5.724], [1.762, 10.338, 6.554], [2.645, 7.499, 6.205], [8.332, 1.097, 7.204], [2.472, 10.2, 7.998], [7.482, 9.965, 5.383], [10.321, 6.966, 8.253], [2.682, 8.581, 10.216], [4.007, 6.961, 5.516], [0.451, 5.724, 9.172], [4.478, 9.73, 13.735], [2.395, 1.121, 5.799], [9.486, 9.962, 9.038], [3.544, 4.348, 9.596], [0.201, 0.15, 6.883], [9.241, 6.435, 7.132], [7.943, 5.784, 7.823], [9.513, 3.052, 9.986], [3.154, 8.936, 8.732], [0.277, 9.543, 11.421], [3.082, 2.795, 9.531], [5.884, 4.93, 5.231], [5.322, 3.897, 21.497], [5.324, 7.398, 21.491], [7.85, 0.404, 21.692], [2.166, 7.747, 16.135], [7.847, 7.402, 21.688], [4.066, 0.397, 23.075], [7.773, 0.3, 16.45], [9.315, 3.9, 23.087], [2.596, 7.394, 21.682], [1.382, 3.42, 17.424], [6.875, 7.573, 16.878], [0.075, 0.41, 21.493], [9.528, 5.167, 19.137], [5.83, 0.622, 17.245], [4.067, 3.895, 23.08], [4.552, 0.221, 15.569], [5.082, 6.763, 16.256], [5.355, 2.149, 23.454], [4.293, 3.05, 17.683], [0.071, 3.898, 21.504], [9.316, 7.4, 23.076], [0.057, 7.215, 19.342], [7.952, 3.888, 19.375], [2.916, 2.143, 23.509], [1.659, 2.235, 19.843], [3.109, 6.097, 15.768], [0.107, 9.152, 23.438], [8.767, 7.651, 18.731], [1.484, 9.148, 21.97], [0.073, 7.396, 21.493], [2.6, 0.4, 21.684], [2.917, 9.145, 23.496], [0.811, 7.338, 17.505], [5.681, 0.478, 19.324], [5.999, 3.095, 16.544], [6.66, 2.196, 19.826], [8.166, 5.655, 23.508], [9.319, 0.401, 23.078], [5.326, 0.408, 21.495], [1.48, 2.148, 21.983], [6.42, 9.164, 19.761], [5.355, 9.148, 23.442], [7.905, 2.17, 16.061], [6.732, 5.65, 21.98], [0.571, 3.873, 19.198], [7.847, 3.901, 21.7], [7.192, 4.208, 17.67], [2.917, 5.65, 23.506], [6.772, 7.372, 18.881], [6.734, 9.152, 21.979], [9.511, 2.489, 19.268], [1.531, 5.605, 19.83], [10.193, 0.422, 19.286], [6.816, 5.579, 19.906], [4.064, 7.395, 23.07], [1.479, 5.645, 21.982], [8.168, 9.151, 23.506], [2.632, 1.724, 18.012], [0.106, 5.652, 23.454], [6.731, 2.151, 21.985], [3.965, 8.699, 16.271], [0.921, 1.42, 13.14], [4.917, 6.636, 18.232], [2.826, 1.131, 16.018], [9.436, -0.188, 15.538], [8.541, 0.023, 18.278], [0.662, 9.135, 19.784], [0.861, 0.67, 17.769], [8.168, 2.15, 23.514], [5.355, 5.649, 23.447], [0.107, 2.147, 23.457], [2.596, 3.896, 21.698], [9.242, 7.886, 16.121], [4.171, 6.434, 10.838], [0.138, 1.894, 15.805], [0.368, 6.44, 12.965], [6.611, 9.783, 14.986], [9.783, 10.174, 13.38], [6.138, 5.331, 13.387], [5.215, 2.025, 15.025], [3.189, 3.548, 14.795], [3.79, 0.492, 19.022], [0.896, 8.061, 14.757], [2.525, 10.129, 12.32], [4.146, 4.818, 19.485], [5.533, 4.799, 15.509], [8.961, 8.055, 13.462], [2.425, 7.477, 12.504]]}, "run_times": ["melt and quench of 2 cells with the learned potential PET-MAD, 64 runs (160 atoms): 2,532 to 5,174 s each on 4 vCPUs (AMD EPYC, Intel Xeon).", "r²SCAN relaxation, 127 runs (160 atoms): 103 to 1,049 s each on 16 vCPUs (AMD EPYC, Intel Xeon).", "HSE06 single point, 4 runs (160 atoms): 415 to 643 s each on 16 vCPUs (AMD EPYC)."]}